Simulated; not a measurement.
{"formula": "C14H8O2", "space_group": "P2_1/c", "property": "effective masses", "method": {"name": "r²SCAN+rVV10 without spin–orbit coupling or phonons, as the bare bands' conductivity masses, averaged over each edge's carriers at 300 K", "program": "The DFT code and BoltzTraP2 26.3.1"}, "notes": ["A carrier's mass is the harmonic mean over directions.", "The distance to the next band is the least at one k-point, among the states within 0.1 eV of the edge.", "Values are capped at 50 mₑ. A heavier mass is only rough, and the interpolation's noise can make it far too light.", "Coordinates of k are in the reciprocal axes of the conventional cell.", "The remaining notes are on the crystal's structure and ground state.", "In a crystal of molecules, the gap in r²SCAN+rVV10 was typically 35 to 45% narrower than by G₀W₀ in our tests."], "caution": "Some of these results are doubtful; see the notes after them.", "values": {"electron_mass_mₑ": 7.2, "electron_masses_by_direction_mₑ": {"along b": 3.1, "normal to the bc plane": 14, "along c": 46}, "electron_density_of_states_mass_mₑ": 9.5, "effective_density_of_conduction_states_at_300_K_per_cm3": 7.3e+20, "conduction_bottom_at": "near k = (0, 0.45, 0.08)", "distance_to_the_next_conduction_band_eV": 0.0, "hole_mass_mₑ": 8.2, "hole_masses_by_direction_mₑ": {"along b": 3.8, "at 3° from c": 10, "at 3° from the normal to the bc plane": "over 50"}, "hole_density_of_states_mass_mₑ": 7.6, "effective_density_of_valence_states_at_300_K_per_cm3": 5.3e+20, "valence_top_at": "zone-boundary point k = (0.5, 0, 0)", "distance_to_the_next_valence_band_eV": 0.0}, "structure": {"cell": {"a": 8.788, "b": 3.775, "c": 15.507, "beta": 121.78}, "sites": [["C", "4e", 0.0134, 0.2288, 0.1116], ["C", "4e", 0.0572, 0.5615, 0.484], ["C", "4e", 0.1175, 0.6553, 0.865], ["C", "4e", 0.1968, 0.2299, 0.6737], ["C", "4e", 0.243, 0.5119, 0.55], ["C", "4e", 0.2922, 0.7101, 0.9307], ["C", "4e", 0.3124, 0.1513, 0.1427], ["H", "4e", 0.0772, 0.5221, 0.7944], ["H", "4e", 0.2518, 0.0995, 0.7466], ["H", "4e", 0.3976, 0.6312, 0.9185], ["H", "4e", 0.4559, 0.1882, 0.1909], ["O", "4e", 0.3607, 0.6285, 0.5228]], "relaxed_in": "r²SCAN+rVV10", "starting_structure": "a measured one from the Crystallography Open Database"}, "ground_state": {"method": "r²SCAN+rVV10", "program": "dft", "energy_above_hull_meV_per_atom": 253, "magnetic_order": "none"}, "notes_on_the_results": {"notes": ["Holes, whose edge lies at the zone-boundary point k = (0.5, 0, 0): 3.80 mₑ along b, 10.4 at 3° from c and 150 at 3° from the normal to the bc plane, with a harmonic mean of 8.20. Their density-of-states mass, with all bands and valleys, is 7.64 mₑ. At the edge's own wavevector, the next band lies 0.06 eV lower. Among the states within 0.1 eV of the edge, that vertical distance falls to zero.", "HSE06 puts the conduction bottom at zone-boundary point k = (0, 0.5, 0.5), so the electrons' masses may differ from these.", "The remaining notes are on the crystal's structure and ground state.", "Its volume ends 8% smaller than in the measured structure from which it began. The calculation leaves out thermal and zero-point expansion.", "Another structure of this formula, one from the Materials Project in space group P2_1/c too, made of separate C₁₄H₈O₂ molecules whose atoms are bonded differently, lies 43 meV per atom below the crystal."], "on_the_method": {"known_error": "We have no test on crystals of molecules or on bands as narrow as its electrons' and holes', whose masses depend strongly on the functional, and whose real carriers often hop as small polarons."}}, "run_times": {"this_property": ["r²SCAN+rVV10 single point with band energies, 6 runs (48 atoms, 24 k-points): from 6 s (bands at 1 k-point) to 25 s (bands at 320 k-points) on 16 vCPUs (AMD EPYC), summing to 1.8 min.", "BoltzTraP2, band interpolation and Boltzmann transport (48 atoms, 7 bands, 334 irreducible k-points): 5 s on 4 vCPUs (AMD EPYC).", "Together these used 28 vCPU-minutes."]}}